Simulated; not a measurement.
{"material": "PtSeTe on Mo₀.₂₅W₀.₇₅Te₂", "family": "stacked monolayers of transition-metal dichalcogenides", "design": {"first": "Mo0.25W0.75Te2", "second": "PtSeTe"}, "what": "The band offsets of one monolayer on another. The barrier for an electron is the second sheet's conduction edge less the first's, and for a hole the first's valence edge less the second's. Where a sheet's two faces are of different elements, the one named last faces the other sheet. A polar sheet's free structure may be given either way up. No sheet's stability was tested. Structures are Cartesian, in Å.", "method": "Each free sheet is relaxed in r²SCAN+rVV10 within its structure type, after a rough relaxation in PBEsol. Its band edges against the vacuum are HSE06's, with r²SCAN's shift by spin–orbit coupling. A slightly strained common cell, relaxed in r²SCAN+rVV10, adds the dipole that joining makes. It stands for a twisted or incommensurate stack, on which the spacing and binding depend. The sheets' mixing of states and screening of each other are left out, as are excitons, and an alloy is one ordered cell. All is in VASP, without spin polarisation.", "check_against_measurements": {"summary": "Five measured barriers for electrons, all between dichalcogenides of Mo, W or Pt, were missed by 0.07 eV on average, and the difference between two that share a sheet by 0.13 eV, against 0.29 for predicting no change. Three are differences of excitons' energies that neglect their binding, so are probably too small (Baranowski 2017, Catanzaro 2023, Zhao 2024), one is converted from a valence offset (Li 2021, with Goryca 2019's gaps), and the only one from tunnelling spectra was missed by 0.26 eV (Zhang 2025). No polar sheet, no sheet of Zr, Hf or Pd, and no gap or binding energy was checked.", "properties": {"barrier for electrons": {"bar": "missed, with only five measured junctions and four independent changes, where it asks for six of each (their error in a change was 0.13 eV, against 0.29 for predicting none)", "least_change_taken_as_resolved": "0.3 eV"}}, "failed": {"barrier for holes": "an error in a change of 1.12 eV, against a bar of 0.35 and 1.07 for predicting no change, mostly through three doubtful measurements among nine"}}, "warnings": ["The telluride alloy is in its prismatic form. Grown crystals with over about 8% of W are distorted semimetals instead (Rhodes et al., arXiv:1610.02480)."], "caution": "Some of these results are doubtful; see the notes after them.", "first": {"name": "Mo0.25W0.75Te2", "formula": "MoW3Te8", "structure_type": "trigonal prisms, with the metals ordered in a 2×2 cell", "edges_against_the_facing_vacuum_eV": {"r2SCAN": {"valence": -4.885, "conduction": -3.723}, "HSE06": {"valence": -5.062, "conduction": -3.582}, "HSE06_with_spin_orbit_shift": {"valence": -4.825, "conduction": -3.601}}, "edges_in_this_cell's_zone": ["K", "K"], "gap_eV": 1.223, "least_direct_gap_eV": 1.223, "vacuum_rise_from_far_to_facing_side_eV": -0.0, "before_relaxing": {"symbols": ["Te", "Mo", "Te", "Te", "W", "Te", "Te", "W", "Te", "Te", "W", "Te"], "cell": [[7.1788, 0.0, 0.0], [-3.5894, 6.217023, 0.0], [0.0, 0.0, 17.58497]], "positions": [[0.0, 2.072341, 7.0], [0.0, 0.0, 8.792485], [0.0, 2.072341, 10.58497], [-1.7947, 5.180853, 7.0], [-1.7947, 3.108512, 8.792485], [-1.7947, 5.180853, 10.58497], [3.5894, 2.072341, 7.0], [3.5894, 0.0, 8.792485], [3.5894, 2.072341, 10.58497], [1.7947, 5.180853, 7.0], [1.7947, 3.108512, 8.792485], [1.7947, 5.180853, 10.58497]]}, "relaxed": {"symbols": ["Te", "Mo", "Te", "Te", "W", "Te", "Te", "W", "Te", "Te", "W", "Te"], "cell": [[7.085691, 0.0, 0.0], [-3.542846, 6.136389, 0.0], [0.0, 0.0, 17.596653]], "positions": [[-0.0, 2.044153, 7.0], [-0.0, 0.0, 8.798326], [-0.0, 2.044153, 10.596653], [-1.772557, 5.114312, 7.0], [-1.767593, 3.070406, 8.798326], [-1.772557, 5.114312, 10.596653], [3.542846, 2.045463, 7.002985], [-0.0, 6.131966, 8.798326], [3.542846, 2.045463, 10.593668], [1.772557, 5.114312, 7.0], [1.767593, 3.070406, 8.798326], [1.772557, 5.114312, 10.596653]]}}, "second": {"name": "PtSeTe", "formula": "PtTeSe", "structure_type": "octahedra, like CdI₂", "edges_against_the_facing_vacuum_eV": {"r2SCAN": {"valence": -4.976, "conduction": -3.849}, "HSE06": {"valence": -5.115, "conduction": -3.682}, "HSE06_with_spin_orbit_shift": {"valence": -4.844, "conduction": -3.713}}, "edges_in_this_cell's_zone": ["Γ", "0.82 Å⁻¹ from Γ"], "gap_eV": 1.131, "least_direct_gap_eV": 1.656, "vacuum_rise_from_far_to_facing_side_eV": -0.883, "before_relaxing": {"symbols": ["Se", "Pt", "Te"], "cell": [[3.6608, 0.0, 0.0], [-1.8304, 3.170346, 0.0], [0.0, 0.0, 17.188142]], "positions": [[-0.0, 2.113564, 7.0], [0.0, 0.0, 8.444454], [1.8304, 1.056782, 10.188142]]}, "relaxed": {"symbols": ["Se", "Pt", "Te"], "cell": [[3.832608, 0.0, 0.0], [-1.916304, 3.319136, 0.0], [0.0, 0.0, 16.727501]], "positions": [[-0.0, 2.212757, 7.0], [-0.0, 0.0, 8.309944], [1.916304, 1.106379, 9.727501]]}}, "alignment": "type I, with both carriers lowest in PtSeTe", "barriers_from_first_into_second_eV": {"electron": -0.026, "hole": -0.066}, "stack": {"principal_strains": [[-0.0124, -0.0124], [0.0128, 0.0128]], "spacing_A": 3.848, "rigid_binding_meV_per_A2": 15.74, "rise_of_second_sheet_by_the_dipole_eV": 0.086, "before_relaxing": {"symbols": ["Te", "Mo", "Te", "Te", "W", "Te", "Te", "W", "Te", "Te", "W", "Te", "Te", "Mo", "Te", "Te", "W", "Te", "Te", "W", "Te", "Te", "W", "Te", "Te", "Mo", "Te", "Te", "W", "Te", "Te", "W", "Te", "Te", "W", "Te", "Te", "Mo", "Te", "Te", "W", "Te", "Te", "W", "Te", "Te", "W", "Te", "Se", "Pt", "Te", "Se", "Pt", "Te", "Se", "Pt", "Te", "Se", "Pt", "Te", "Se", "Pt", "Te", "Se", "Pt", "Te", "Se", "Pt", "Te", "Se", "Pt", "Te", "Se", "Pt", "Te", "Se", "Pt", "Te", "Se", "Pt", "Te", "Se", "Pt", "Te", "Se", "Pt", "Te"], "cell": [[13.996134, 0.0, 0.0], [-6.998068, 12.121009, 0.0], [0.0, 0.0, 23.906154]], "positions": [[0.0, 2.018874, 7.0], [0.0, 0.0, 8.798326], [0.0, 2.018874, 10.596653], [-1.750637, 5.051067, 7.0], [-1.745734, 3.032436, 8.798326], [-1.750637, 5.051067, 10.596653], [3.499034, 2.020168, 7.002985], [0.0, 6.056136, 8.798326], [3.499034, 2.020168, 10.593668], [1.750637, 5.051067, 7.0], [1.745735, 3.032436, 8.798326], [1.750637, 5.051067, 10.596653], [-3.499034, 8.079379, 7.0], [-3.499034, 6.060504, 8.798326], [-3.499034, 8.079379, 10.596653], [-5.249671, 11.111571, 7.0], [-5.244768, 9.092941, 8.798326], [-5.249671, 11.111571, 10.596653], [0.0, 8.080673, 7.002985], [-3.499034, 12.11664, 8.798326], [0.0, 8.080673, 10.593668], [-1.748397, 11.111571, 7.0], [-1.753299, 9.092941, 8.798326], [-1.748397, 11.111571, 10.596653], [6.998067, 2.018874, 7.0], [6.998067, 0.0, 8.798326], [6.998067, 2.018874, 10.596653], [5.24743, 5.051067, 7.0], [5.252333, 3.032436, 8.798326], [5.24743, 5.051067, 10.596653], [10.497101, 2.020168, 7.002985], [6.998068, 6.056136, 8.798326], [10.497101, 2.020168, 10.593668], [8.748705, 5.051067, 7.0], [8.743802, 3.032436, 8.798326], [8.748705, 5.051067, 10.596653], [3.499034, 8.079379, 7.0], [3.499033, 6.060504, 8.798326], [3.499034, 8.079379, 10.596653], [1.748397, 11.111571, 7.0], [1.753299, 9.092941, 8.798326], [1.748397, 11.111571, 10.596653], [6.998068, 8.080673, 7.002985], [3.499034, 12.11664, 8.798326], [6.998068, 8.080673, 10.593668], [5.249671, 11.111571, 7.0], [5.244768, 9.092941, 8.798326], [5.249671, 11.111571, 10.596653], [7.84638, 6.385902, 16.906154], [8.384693, 8.561468, 15.59621], [6.231441, 7.939877, 14.178653], [8.923006, 2.656361, 16.906154], [9.461319, 4.831926, 15.59621], [7.308067, 4.210336, 14.178653], [3.001564, 11.047829, 16.906154], [10.537944, 1.102385, 15.59621], [8.384693, 0.480795, 14.178653], [4.07819, 7.318288, 16.906154], [4.616503, 9.493853, 15.59621], [2.463251, 8.872262, 14.178653], [5.154816, 3.588746, 16.906154], [5.693128, 5.764312, 15.59621], [3.539877, 5.142721, 14.178653], [-0.766626, 11.980214, 16.906154], [6.769754, 2.034771, 15.59621], [4.616503, 1.41318, 14.178653], [0.31, 8.250673, 16.906154], [0.848313, 10.426238, 15.59621], [-1.304939, 9.804648, 14.178653], [1.386626, 4.521132, 16.906154], [1.924938, 6.696697, 15.59621], [-0.228313, 6.075107, 14.178653], [2.463252, 0.791591, 16.906154], [3.001564, 2.967156, 15.59621], [0.848313, 2.345565, 14.178653], [-3.45819, 9.183058, 16.906154], [-2.919878, 11.358624, 15.59621], [-5.073129, 10.737033, 14.178653], [-2.381564, 5.453517, 16.906154], [-1.843252, 7.629082, 15.59621], [9.999631, 7.007492, 14.178653], [12.691196, 1.723976, 16.906154], [-0.766626, 3.899541, 15.59621], [11.076257, 3.277951, 14.178653], [6.769754, 10.115443, 16.906154], [0.31, 0.17, 15.59621], [5.154815, 11.669418, 14.178653]]}, "relaxed": {"symbols": ["Te", "Mo", "Te", "Te", "W", "Te", "Te", "W", "Te", "Te", "W", "Te", "Te", "Mo", "Te", "Te", "W", "Te", "Te", "W", "Te", "Te", "W", "Te", "Te", "Mo", "Te", "Te", "W", "Te", "Te", "W", "Te", "Te", "W", "Te", "Te", "Mo", "Te", "Te", "W", "Te", "Te", "W", "Te", "Te", "W", "Te", "Se", "Pt", "Te", "Se", "Pt", "Te", "Se", "Pt", "Te", "Se", "Pt", "Te", "Se", "Pt", "Te", "Se", "Pt", "Te", "Se", "Pt", "Te", "Se", "Pt", "Te", "Se", "Pt", "Te", "Se", "Pt", "Te", "Se", "Pt", "Te", "Se", "Pt", "Te", "Se", "Pt", "Te"], "cell": [[13.996134, 0.0, 0.0], [-6.998068, 12.121009, 0.0], [0.0, 0.0, 24.162621]], "positions": [[-0.000844, 2.018894, 7.001808], [-0.002054, 0.000383, 8.811549], [-0.007776, 2.013933, 10.630832], [-1.751676, 5.05213, 7.004658], [-1.748745, 3.033092, 8.820517], [-1.753811, 5.052055, 10.642342], [3.4991, 2.021457, 7.007278], [-0.000784, 6.056163, 8.823847], [3.492393, 2.023236, 10.633676], [1.751314, 5.052196, 7.004701], [1.742547, 3.03382, 8.82022], [1.748711, 5.050796, 10.642516], [-3.497523, 8.077877, 7.002973], [10.498302, 6.061902, 8.821402], [-3.495991, 8.085279, 10.635558], [-5.250046, 11.112762, 7.0], [-5.241801, 9.094409, 8.815532], [-5.253974, 11.117347, 10.623164], [0.000279, 8.080415, 7.008787], [-3.498498, 12.119301, 8.817949], [0.001235, 8.081465, 10.640049], [-1.746521, 11.112641, 7.003635], [-1.751284, 9.095371, 8.821454], [-1.749056, 11.117573, 10.638268], [6.998071, 2.017824, 7.005464], [6.998635, 0.000389, 8.82248], [6.996906, 2.017527, 10.644331], [5.246506, 5.051277, 7.004675], [5.252371, 3.032995, 8.82388], [5.248823, 5.052423, 10.641765], [10.496071, 2.0202, 7.007758], [6.999954, 6.054562, 8.821216], [10.495244, 2.014347, 10.635278], [8.750371, 5.051147, 7.004709], [8.742999, 3.032381, 8.824285], [8.753799, 5.053927, 10.641731], [3.498408, 8.07697, 7.003334], [3.499138, 6.058359, 8.821631], [3.504469, 8.073164, 10.637416], [1.746555, 11.111522, 7.004222], [1.754567, 9.090942, 8.822564], [1.748773, 11.107204, 10.640118], [6.99877, 8.079543, 7.005194], [3.497639, 12.114145, 8.819197], [7.005785, 8.082601, 10.625557], [5.249691, 11.111538, 7.00049], [5.245516, 9.089531, 8.81618], [5.252759, 11.10558, 10.625266], [7.846503, 6.383415, 17.161236], [8.384107, 8.559313, 15.873671], [6.224425, 7.937285, 14.489028], [8.921726, 2.655329, 17.162621], [9.460534, 4.831131, 15.873694], [7.30628, 4.208298, 14.47919], [2.999181, 11.049113, 17.161302], [10.536813, 1.104932, 15.873917], [8.383095, 0.485283, 14.480817], [4.078888, 7.318749, 17.160521], [4.614189, 9.49389, 15.873314], [2.45784, 8.876597, 14.481917], [5.15669, 3.588652, 17.162207], [5.692007, 5.761895, 15.871981], [3.540609, 5.14303, 14.480334], [-0.767482, 11.981189, 17.1617], [6.77063, 2.035883, 15.872459], [4.622751, 1.411549, 14.482966], [0.309122, 8.251295, 17.160544], [0.847883, 10.427204, 15.871458], [-1.304588, 9.801113, 14.481559], [1.388335, 4.522005, 17.159949], [1.924664, 6.697153, 15.870171], [-0.226765, 6.075077, 14.478154], [2.464107, 0.792947, 17.161468], [3.003705, 2.966705, 15.872023], [0.856205, 2.349291, 14.486755], [-3.458392, 9.181301, 17.160706], [-2.918386, 11.357838, 15.874196], [-5.070278, 10.732126, 14.493641], [-2.380794, 5.452226, 17.16093], [-1.842637, 7.627977, 15.870026], [-3.99904, 6.999921, 14.484024], [12.690949, 1.724985, 17.160571], [-0.766003, 3.901257, 15.870807], [11.076801, 3.281336, 14.481993], [6.769525, 10.115016, 17.160328], [0.311312, 0.171825, 15.874067], [5.152523, 11.675992, 14.492566]]}}, "notes_on_the_results": {"warnings": ["One barrier is too near zero for this method to settle the type of alignment."]}, "run_times": ["r²SCAN+rVV10 relaxation of a free sheet in VASP, on 5×5 k-points (12 atoms): 1,601 s on 16 vCPUs (AMD EPYC).", "r²SCAN and HSE06 bands of a free sheet in VASP, on 6×6 k-points (12 atoms): 385 s on 60 vCPUs (Intel Xeon).", "r²SCAN bands of a free sheet with spin–orbit coupling in VASP, on 6×6 k-points (12 atoms): 180 s on 60 vCPUs (Intel Xeon).", "r²SCAN+rVV10 relaxation of a free sheet in VASP, on 8×8 k-points (3 atoms): 278 s on 16 vCPUs (AMD EPYC).", "r²SCAN and HSE06 bands of a free sheet in VASP, on 12×12 k-points (3 atoms): 87 s on 16 vCPUs (Intel Xeon).", "r²SCAN bands of a free sheet with spin–orbit coupling in VASP, on 24×24 k-points (3 atoms): 518 s on 16 vCPUs (AMD EPYC).", "r²SCAN+rVV10 search for the stack's spacing in VASP, on 2×2 k-points (87 atoms): 20,932 s on 60 vCPUs (Intel Xeon).", "r²SCAN+rVV10 relaxation of the stack in VASP, on 2×2 k-points (87 atoms): 11,640 s on 60 vCPUs (Intel Xeon).", "r²SCAN+rVV10 energy and dipole of the stack in VASP, on 2×2 k-points (87 atoms): 2,063 s on 60 vCPUs (AMD EPYC).", "r²SCAN+rVV10 energy and dipole of the stack's lower sheet in VASP, on 2×2 k-points (48 atoms): 1,323 s on 60 vCPUs (AMD EPYC).", "r²SCAN+rVV10 energy and dipole of the stack's upper sheet in VASP, on 2×2 k-points (39 atoms): 725 s on 60 vCPUs (AMD EPYC)."]}